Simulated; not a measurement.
{"formula": "InAs", "space_group": "F-43m", "property": "a dopant's or impurity's charge states, levels and formation energy", "of": {"defect": "Cl on As's site"}, "series": ["Guests on As's site in InAs (F-43m)", "Cl on As's site in different crystals"], "results": {"r²SCAN+rVV10": {"method": {"name": "r²SCAN+rVV10 supercell at one k-point, searched from several starting structures in PBEsol, corrected for its size, and set against HSE06's band edges, with the energies of the states that are stable or nearly so from a larger supercell of 128 atoms at four k-points", "program": "VASP 6.6.1 for the supercells and the alignment of the band edges, and our DFT code for the host's permittivities, gap in HSE06 and competing phases, with our own scripts for the search, the relaxations and the size correction", "known_error": "As it's run here, against 16 measured levels of s and p elements on a site (12 in Si or Ge), this method was 0.09 eV off on average, or 7% of the gap (34% at worst), where guessing mid-gap is 31% off. That passed our mark. It gave no value for 2 more. For impurities of all sorts it missed our pass mark in Ge, since it lacked over a fifth of the levels and it often mistook the change from one guest to another: 29 levels were 24% of the gap off on average, and mostly too high. The tests of the method as it's run here weren't blind: the calculation, and our rules for which values count, were refined after results on those cases had been seen, though nothing was fitted to them. Formation energies were checked only for 8 interstitial 3d metals in Si, and were 0.43 eV (16%) from measured ones on average, and mostly too low.", "formation_energies": "They are VASP's, all lowered by 0.07 eV, which is our DFT code's difference from it on single points at a charge of +2, each with its own elements. That is because VASP's PAW files here are lighter."}, "values": {"host_band_gap_in_HSE06_eV": 0.43, "stable_charges": [2, 1, 0], "transition_levels": [{"charges": "+2/+1", "rests_on": "a hydrogen-like model with r²SCAN's band mass", "above_valence_band_eV": 0.41, "below_conduction_band_eV": 0.01, "kind": "shallow donor"}, {"charges": "+1/0", "rests_on": "a hydrogen-like model with r²SCAN's band mass", "above_valence_band_eV": 0.42, "below_conduction_band_eV": 0.0, "kind": "shallow donor"}], "formation_energy_with_fermi_level_at_valence_band_top_eV": {"+2": 0.02, "+1": 0.43, "0": 0.86}, "formation_energy_with_fermi_level_in_mid_gap_eV": 0.45, "growth_for_these_energies": {"favours_the_defect": "most", "chemical_potentials_from_elements_at_0_K_eV": {"Cl": -2.02, "As": -0.72}, "in_equilibrium_with": ["elemental In", "solid In₇Cl₉ from the Materials Project"]}}, "bader_charges": {"method": "Bader's partition of r²SCAN+rVV10's density in our DFT code, on VASP's structures and spins, in units of e. They are usually much smaller than formal charges.", "by_the_cell's_charge": {"+2": {"guest": -0.69, "atom_that_it_replaces": -0.84, "nearest_neighbours": [{"element": "In", "count": 4, "mean_charge": 0.91, "in_the_perfect_crystal": 0.84}]}}}, "second_code": {"method": "Our DFT code repeated the stable states in r²SCAN+rVV10 as single points on VASP's structures and spins, with its own PAW files and its own energies of the elements. It then searched each for a lower electronic state, with the spin free and the atoms held. The structures, the band edges, any change in a larger supercell and any hydrogen-like estimate are taken from the first calculation, so those aren't checked.", "formation_energy_from_the_elements_in_mid_gap": {"VASP_eV": -0.78, "dft_eV": -0.85, "difference_as_percent": -8.6}, "search_by_charge": {"+2": "It found no state more than 0.05 eV lower."}}}, "HSE06": {"method": {"name": "HSE06 supercell at one k-point, with the atoms relaxed from where r²SCAN+rVV10 left them after a search in PBEsol, and corrected for its size, with r²SCAN+rVV10's changes of energy in a larger supercell of 128 atoms at four k-points", "program": "Our DFT code, after the semilocal runs in VASP 6.6.1, with our own scripts for the search, the relaxations and the size correction", "known_error": "As it's run here, against 18 measured levels of s and p elements on a site (13 in Si or Ge), this method was 0.08 eV off on average, or 9% of the gap (36% at worst), and mostly too high, where guessing mid-gap is 32% off. That passed our mark. For impurities of all sorts it missed our pass mark in Ge, since it lacked over a fifth of the levels and it often mistook the change from one guest to another: 30 levels were 24% of the gap off on average, and mostly too high. The tests of the method as it's run here weren't blind: the calculation, and our rules for which values count, were refined after results on those cases had been seen, though nothing was fitted to them."}, "values": {"host_band_gap_eV": 0.43, "stable_charges": [2, 1, 0], "transition_levels": [{"charges": "+2/+1", "rests_on": "a hydrogen-like model with r²SCAN's band mass", "above_valence_band_eV": 0.41, "below_conduction_band_eV": 0.01, "kind": "shallow donor"}, {"charges": "+1/0", "rests_on": "a hydrogen-like model with r²SCAN's band mass", "above_valence_band_eV": 0.43, "below_conduction_band_eV": 0.0, "kind": "shallow donor"}]}}, "DD-RSH-CAM": {"method": {"name": "DD-RSH-CAM supercell at one k-point, with the atoms relaxed from where r²SCAN+rVV10 left them after a search in PBEsol, and corrected for its size, with r²SCAN+rVV10's changes of energy in a larger supercell of 128 atoms at four k-points", "program": "Our DFT code, after the semilocal runs in VASP 6.6.1, with our own scripts for the search, the relaxations and the size correction", "known_error": "As it's run here, against 16 measured levels of s and p elements on a site (13 in Si or Ge), this method was 0.10 eV off on average, or 10% of the gap (42% at worst), and mostly too high, where guessing mid-gap is 31% off. That passed our mark. It gave no value for 2 more. For impurities of all sorts it missed our pass mark in Ge, since it lacked over a fifth of the levels and it often mistook the change from one guest to another: 30 levels were 23% of the gap off on average, and mostly too high. The tests of the method as it's run here weren't blind: the calculation, and our rules for which values count, were refined after results on those cases had been seen, though nothing was fitted to them."}, "values": {"host_band_gap_eV": 0.53, "stable_charges": [2, 1, 0], "transition_levels": [{"charges": "+2/+1", "rests_on": "a hydrogen-like model with r²SCAN's band mass", "above_valence_band_eV": 0.52, "below_conduction_band_eV": 0.01, "kind": "shallow donor"}, {"charges": "+1/0", "rests_on": "a hydrogen-like model with r²SCAN's band mass", "above_valence_band_eV": 0.53, "below_conduction_band_eV": 0.0, "kind": "shallow donor"}]}}}, "agreement": "The functionals r²SCAN+rVV10, HSE06 and DD-RSH-CAM agree that this defect can turn positive (a donor level), and that it is stable at a charge of +2, +1 and 0. A level counts here however deep it is, and needn't dope the crystal. Of the levels that can be compared, (+2/+1) differs most: r²SCAN+rVV10, HSE06 and DD-RSH-CAM make it shallow by the same hydrogen-like model, and differ by 3% of the gap. These results aren't independent: the hybrids start from r²SCAN+rVV10's structures and spins, or from each other's, and try no other charge, and r²SCAN+rVV10 takes HSE06's band edges.", "formation_energy_from_the_elements_in_mid_gap": {"about": "The guest comes from its element at 0 K, and any atom that it replaces returns to its own, so no compound limits their chemical potentials. The Fermi level is in the middle of HSE06's gap, and each method has its own lowest charge there. The elements have r²SCAN's structures and magnetic orders in each method, but for weak moments and moves worth under 0.05 eV, and any change that r²SCAN found in a larger supercell is added in each. Unless it's noted otherwise, the r²SCAN and rev-vdW-DF2 values are VASP's, shifted by our DFT code's difference from it on single points in r²SCAN. The HSE06 value comes from the same code and supercells as its levels, with no dispersion forces. The rev-vdW-DF2 value comes from single points in VASP on r²SCAN's structures and spins, at each charge within 0.5 eV of the lowest in r²SCAN. HSE06's and rev-vdW-DF2's formation energies haven't been checked against measurements.", "r²SCAN+rVV10": {"program": "VASP, shifted towards our DFT code", "charge": 2, "energy_eV": -0.85}, "HSE06": {"program": "our DFT code", "charge": 2, "energy_eV": -0.68, "by_charge_with_fermi_level_at_valence_band_top_eV": {"+2": -1.1}}, "rev-vdW-DF2": {"program": "VASP, shifted towards our DFT code", "charge": 2, "energy_eV": -0.91}, "agreement": {"on_the_sign": "they agree", "spread_eV": 0.23, "spread_as_percent_of_the_mean_size": 28}}, "explaining_quantities": {"about": "These are for the first supercell, and the charges that came out stable, except those whose energy is only an estimate. Each functional relaxes from the last one's structure, and stops once it's predicted to gain under 8 meV more (16 in r²SCAN, after its first step), so distances may be a few hundredths of an Å off its own minimum, or still the last one's. One k-point can split bonds that should be equal, by as much as 6% for a soft centre in a narrow gap, and so a splitting of that size doesn't show a real distortion. A guest's move off its site may be false too. Orbitals are Kohn–Sham ones at the supercell's one k-point, which misses the band edges, and count from that functional's own valence-band top with no correction for the cell's charge, so they aren't transition levels. The nearest atoms needn't all be bonded.", "host_band_edges_on_r²SCAN+rVV10's_structure_with_the_mean_potentials_aligned": {"r²SCAN+rVV10": {"valence_band_top_eV": 0.0, "conduction_band_bottom_eV": 0.13}, "HSE06": {"valence_band_top_eV": -0.16, "conduction_band_bottom_eV": 0.26}}, "host_static_permittivity_in_HSE06_principal_values": [14.7, 14.7, 14.7], "r²SCAN+rVV10": {"moments_and_shares": "within VASP's atomic spheres", "nearest_atoms_of_the_replaced_atom_Å": {"In": [2.63, 2.63, 2.64, 2.64]}, "by_charge": {"+2": {"no_atom_moved_in_this_functional": true, "nearest_atoms_Å": {"In": [2.78, 2.82, 2.95, 3.03]}, "guest_off_its_site_Å": 0.1, "largest_move_of_a_host_atom_Å": 0.31, "the_cell's_moment_μB": 0, "highest_filled_orbital": {"eV": -0.22, "percent_on_the_guest": 0}, "lowest_empty_orbital": {"eV": 1.15, "percent_on_the_guest": 7}}}}, "HSE06": {"moments_and_shares": "Hirshfeld's and Voronoi's, in our DFT code", "nearest_atoms_of_the_replaced_atom_Å": {"In": [2.63, 2.63, 2.64, 2.64]}, "by_charge": {"+2": {"nearest_atoms_Å": {"In": [2.81, 2.84, 2.99, 3.06]}, "guest_off_its_site_Å": 0.1, "largest_move_of_a_host_atom_Å": 0.34, "the_cell's_moment_μB": 0, "highest_filled_orbital": {"eV": -0.29, "percent_on_the_guest": 0}, "lowest_empty_orbital": {"eV": 1.59, "percent_on_the_guest": 8}}}}, "DD-RSH-CAM": {"moments_and_shares": "Hirshfeld's and Voronoi's, in our DFT code", "nearest_atoms_of_the_replaced_atom_Å": {"In": [2.63, 2.63, 2.64, 2.64]}, "by_charge": {"+2": {"no_atom_moved_in_this_functional": true, "nearest_atoms_Å": {"In": [2.78, 2.82, 2.95, 3.03]}, "guest_off_its_site_Å": 0.1, "largest_move_of_a_host_atom_Å": 0.31, "the_cell's_moment_μB": 0, "highest_filled_orbital": {"eV": -0.27, "percent_on_the_guest": 0}, "lowest_empty_orbital": {"eV": 1.59, "percent_on_the_guest": 9}}}}}, "structure": {"host": {"relaxed_in": "r²SCAN+rVV10", "relaxed_by": "our DFT code", "cell": {"a": 6.082}, "sites": [["In", "4a", 0, 0, 0], ["As", "4c", 0.25, 0.25, 0.25]], "starting_structure": "a measured one from the Crystallography Open Database"}, "defect_in_r²SCAN+rVV10": {"supercell_vectors_Å": [[9.123, 0.0, -9.123], [0.0, 9.123, -9.123], [9.123, 9.123, 0.0]], "the_16_nearest_atoms_from_the_guest_by_charge_Å": {"+2": [["In", -1.66, -1.54, -1.62], ["In", 1.65, -1.54, 1.69], ["In", 1.68, 1.79, -1.65], ["In", -1.7, 1.81, 1.73], ["As", 0.02, -2.95, -3.02], ["As", 3.03, -2.95, -0.01], ["As", -3.06, -2.95, 0.06], ["As", -0.04, -2.96, 3.07], ["As", 3.03, 0.05, -3.03], ["As", -3.07, 0.14, -3.03], ["As", 3.05, 0.15, 3.09], ["As", -3.06, 0.05, 3.08], ["As", -0.06, 3.15, -3.03], ["As", 3.05, 3.15, 0.08], ["As", -3.07, 3.15, -0.03], ["As", 0.05, 3.16, 3.09]]}}}, "notes": {"on all the methods": ["Charges from +2 to −4 were calculated, in a supercell of 54 atoms whose images lie 12.9 Å apart. There, at one mean-value k-point, away from Γ, VASP relaxed 42 defect structures with PBEsol, and then, with r²SCAN+rVV10, the best at each charge that the defect held. A relaxation stops, often at its first step in the second functional, once it is predicted to gain under 4 meV more in the first or 8 meV in the second (16 after its first step), and that gain is counted. One that runs out of steps may have up to 50 meV left. The size correction (after Kumagai and Oba) uses a static permittivity of 14.7, from our DFT code's perturbation theory with HSE06. Of the structures in PBEsol, 12 began from random distortions, at a charge of +2. Where PBEsol left other forms near the best there, the lowest few were relaxed in r²SCAN+rVV10 too. Last, two in PBEsol began from the best structure of a nearby charge. That stage found no clearly lower state that is counted.", "At a charge of −4 at least one starting structure didn't settle, or moved atoms too far out for this cell, and is left out.", "With so narrow a gap in r²SCAN the bands are far from parabolic, so the band mass is rough, and so is a shallow level's depth.", "Only the nearest neighbours are listed, so longer bonds may be left out.", "Every value leaves out spin–orbit coupling, which in r²SCAN+rVV10 narrows the host's gap by 0.11 eV (80%).", "The host was relaxed with its symmetry kept. On a coarser k-mesh that both codes took, VASP's gap with the supercell's PAW files differs from our DFT code's in HSE06 by −0.006 eV (−1.5%), and in DD-RSH-CAM by −0.042 eV (−7.8%). The conduction-band bottom is set by our DFT code's gap, so depths below it from VASP's cells would change by as much against VASP's own.", "DD-RSH-CAM's share of exact exchange comes from the electronic permittivity in HSE06, since r²SCAN nearly closes the gap, and wasn't made self-consistent. Fitted to the screening in the random-phase approximation on r²SCAN's bands, its inverse range is 1.17 Å⁻¹.", "Spin–orbit coupling closes the host's gap in r²SCAN, or nearly does, and may invert its bands, so that gap's change may understate how far the edges move.", "The search can still miss a lower structure. In 91 settled defects of a random sample, twelve further random starting structures at each charge that they held lowered the least energy at some Fermi level by over 0.1 eV in 11, in r²SCAN's first supercell. The median of those falls was 0.4 eV (17% of the gap), and the largest 1.9 eV. Counting unstable charges too, 27 of 424 states fell by over 0.1 eV. This record's values include no such further random structures.", "To scale any error here, 0.1 eV is 23% of this crystal's gap in HSE06. The tests and other runs of ours that the methods' notes cite mostly used earlier builds of the programs."], "on r²SCAN+rVV10": ["Aligned by the mean electrostatic potential, HSE06's valence-band top lies 0.16 eV below r²SCAN+rVV10's, and its conduction-band bottom 0.14 eV above r²SCAN+rVV10's, whose gap is 0.13 eV with the supercell's settings. Unless it is said below, a deep level stays put while those edges move, so its depth changes by that edge's shift.", "With r²SCAN+rVV10, VASP also relaxed the states that are stable or nearly so in a larger supercell, of 128 atoms whose images lie 17.2 Å apart, and corrected them likewise. That changed their energies by −0.01 eV at +2. In that cell they and the perfect crystal were last relaxed with four k-points in place of one, which by itself changed their energies by up to 0.01 eV. The results include those changes, while the structures are the first cell's. Any other charge takes the change of the nearest one that was repeated. Counting from the valence-band top, the first cell alone gave (+2/+1) shallow, about 0.012 eV from the conduction-band bottom by a hydrogen-like model; (+1/0) shallow, under 0.01 eV from the conduction-band bottom by a hydrogen-like model.", "The level (+2/+1) is shallow: no deeper state of its electron was found by a search that began in PBEsol, and a hydrogen-like model with a calculated band mass of 0.046 free-electron masses binds it by roughly 0.012 eV. The level (+1/0) is shallow: no deeper state of its electron was found by a search that began in PBEsol, and a hydrogen-like model with a calculated band mass of 0.046 free-electron masses binds it by under 0.01 eV.", "At a charge of +2, it has 4 In at 2.78 to 3.03 Å, where As had 4 In at 2.63 Å.", "With the Fermi level at the valence-band top, the formation energy is 3.22 eV at a charge of −1, 4.21 eV at −2, 6.25 eV at −3 and 8.05 eV at −4. By these runs those charges are never stable, and in a larger cell the defect may not keep them.", "Cl₂ is taken as no richer than at 1000 K and 1 bar, and all else is at 0 K.", "The chemical potentials rest on energies at 0 K in r²SCAN+rVV10, by our DFT code, of the elements, the host and any competing phases, each relaxed within its symmetry and searched for lower magnetic states in small cells. Those phases were picked from lists of known and predicted crystals by earlier calculations and learned potentials' estimates, so one may have been missed. Unmeasured cells that seem to be only the host with a little of the guest weren't counted."], "on HSE06": ["Our DFT code then relaxed the perfect cell and seven of the defect's structures in HSE06, on the same lattice but without dispersion forces. The perfect cell's atoms hardly moved. The valence-band top is the perfect cell's highest level, moved by HSE06's step from its k-point to the true top, and the gap of 0.4 eV is HSE06's by our DFT code.", "At each structure's end our DFT code searched for a lower electronic state, with the net spin free. The atoms were held in that search, so it can miss a state that is lower only once they have moved. For the states that count it found none more than 0.03 eV lower.", "With r²SCAN+rVV10, VASP also relaxed the states that are stable or nearly so in a larger supercell, of 128 atoms whose images lie 17.2 Å apart, and corrected them likewise. That changed their energies by −0.01 eV at +2. In that cell they and the perfect crystal were last relaxed with four k-points in place of one, which by itself changed their energies by up to 0.01 eV. HSE06 wasn't run in that cell, and its energies at those charges are given the same changes. Any other charge takes the change of the nearest one that was repeated.", "As the Fermi level rises through the gap, the defect's charge goes from +2 to +1, then 0. (+2/+1) is shallow: no deeper state of its electron was found, and a hydrogen-like model with a calculated band mass of 0.046 free-electron masses binds it by roughly 0.012 eV. (+1/0) is shallow: no deeper state of its electron was found, and a hydrogen-like model with a calculated band mass of 0.046 free-electron masses binds it by under 0.01 eV. No negative state was found to be stable in the gap.", "Counting from the valence-band top, the study from r²SCAN+rVV10's energies, in the same gap, has (+2/+1) shallow, about 0.012 eV from the conduction-band bottom by a hydrogen-like model; (+1/0) shallow, under 0.01 eV from the conduction-band bottom by a hydrogen-like model.", "At a charge of +2, it has 4 In at 2.81 to 3.06 Å, where As had 4 In at 2.63 Å.", "The defect's own relaxation in HSE06 gained 0.01 eV at +2, 0.01 eV at +1, 0.01 eV at 0, 0.02 eV at −1, 0.01 eV at −2, 0.01 eV at −3 and 0.02 eV at −4.", "A shallow level's depth isn't the hybrid's own, since the model takes the mass and permittivity that the study in r²SCAN used."], "on DD-RSH-CAM": ["Our DFT code then relaxed the perfect cell and seven of the defect's structures in DD-RSH-CAM, on the same lattice but without dispersion forces. The perfect cell's atoms hardly moved. The valence-band top is the perfect cell's highest level, moved by DD-RSH-CAM's step from its k-point to the true top, and the gap of 0.5 eV is DD-RSH-CAM's by our DFT code. DD-RSH-CAM's share of exact exchange falls from 100% at short range to 8% at long range, which is the inverse of the crystal's electronic permittivity, and is half way between at 0.4 Å.", "At each structure's end our DFT code searched for a lower electronic state, with the net spin free. The atoms were held in that search, so it can miss a state that is lower only once they have moved. For the states that count it found none more than 0.03 eV lower.", "With r²SCAN+rVV10, VASP also relaxed the states that are stable or nearly so in a larger supercell, of 128 atoms whose images lie 17.2 Å apart, and corrected them likewise. That changed their energies by −0.01 eV at +2. In that cell they and the perfect crystal were last relaxed with four k-points in place of one, which by itself changed their energies by up to 0.01 eV. DD-RSH-CAM wasn't run in that cell, and its energies at those charges are given the same changes. Any other charge takes the change of the nearest one that was repeated.", "As the Fermi level rises through the gap, the defect's charge goes from +2 to +1, then 0. (+2/+1) is shallow: no deeper state of its electron was found, and a hydrogen-like model with a calculated band mass of 0.046 free-electron masses binds it by roughly 0.012 eV. (+1/0) is shallow: no deeper state of its electron was found, and a hydrogen-like model with a calculated band mass of 0.046 free-electron masses binds it by under 0.01 eV. No negative state was found to be stable in the gap.", "Counting from the valence-band top, the study from r²SCAN+rVV10's energies, in HSE06's gap of 0.4 eV, has (+2/+1) shallow, about 0.012 eV from the conduction-band bottom by a hydrogen-like model; (+1/0) shallow, under 0.01 eV from the conduction-band bottom by a hydrogen-like model.", "At a charge of +2, it has 4 In at 2.78 to 3.03 Å, where As had 4 In at 2.63 Å.", "The defect's own relaxation in DD-RSH-CAM gained 0.00 eV at +2, 0.00 eV at +1, 0.01 eV at 0, 0.01 eV at −1, 0.01 eV at −2, 0.01 eV at −3 and 0.02 eV at −4.", "A shallow level's depth isn't the hybrid's own, since the model takes the mass and permittivity that the study in r²SCAN used."]}, "run_times": ["HSE06 single point, with a search for lower states, in our DFT code (54 atoms): 14 s on one H200.", "HSE06 relaxation, with a search for lower states, in our DFT code, 8 runs (54 atoms): 10 to 38 s each on one H200.", "HSE06 band edges of the host in our DFT code (2 atoms): 5 s on 16 vCPUs (AMD EPYC).", "DD-RSH-CAM single point, with a search for lower states, in our DFT code (54 atoms): 20 s on one H200.", "DD-RSH-CAM relaxation, with a search for lower states, in our DFT code, 8 runs (54 atoms): 11 to 35 s each on one H200.", "DD-RSH-CAM band edges of the host in our DFT code (2 atoms): 7 s on 16 vCPUs (AMD EPYC).", "HSE06 single point of a reference in our DFT code, 2 runs (2 atoms): 5 to 54 s each on 8 vCPUs (AMD EPYC).", "r²SCAN+rVV10 single point, with a search for lower states, in our DFT code, 2 runs (54 atoms): 38 to 44 s each on 8 vCPUs (AMD EPYC).", "r²SCAN+rVV10 single point of a reference in our DFT code, 2 runs (2 atoms): 3 to 8 s each on 8 vCPUs (AMD EPYC, Intel Xeon)."]}